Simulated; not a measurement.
{"formula": "BaMg2In2", "space_group": "P4/nmm", "property": "optical response and colour of a metal", "method": {"name": "r²SCAN", "program": "dft", "known_error": "In our tests on 21 metals, its reflectance near 633 nm missed the measured one by 4 percentage points in the median, but by 19 to 28 in copper, TiN and AuAl₂, and in an earlier test by 38 in VN."}, "notes": ["The spectrum is that of independent particles, without local fields or spin–orbit coupling. The free electrons' damping isn't calculated, but taken as 0.1 eV. The transitions between bands are smeared by 0.1 eV, and their lifetimes, which would smooth peaks and dips, are left out.", "A reflectance is a flat surface's at normal incidence, and the colour is that of its mirror reflection in daylight. They and ε are means over polarisations. The film is free-standing and has that mean ε, and the sunlight is AM1.5G. The sphere is far smaller than the wavelength, and a value for a range is a mean over photon energy. The dip is the lowest clear local minimum from 390 to 750 nm, and its place is only rough.", "The lowest plasmon is taken as the first energy at which ε₁ rises through zero with an ε₂ under 2, or under 5 if that zero is sharp. The strongest peak of energy loss can lie far higher. Over 8 eV ε₁ often grazes zero, so the plasmon can be many eV wide, and another zero could have counted. Its energy hasn't been tested against measurement."], "caution": "The crystal's structure or ground state is in some doubt; see the notes after the results.", "structure": {"origin_choice": 2, "cell": {"a": 4.905, "c": 12.411}, "sites": [["Ba", "2c", 0.25, 0.25, 0.2497], ["Mg", "2a", 0.75, 0.25, 0], ["Mg", "2c", 0.25, 0.25, 0.6344], ["In", "2b", 0.75, 0.25, 0.5], ["In", "2c", 0.25, 0.25, 0.8671]], "relaxed_in": "r²SCAN", "starting_structure": "a calculated one from the Alexandria database"}, "values": {"unscreened_plasma_energy_of_free_electrons_eV": 4.5, "least_unscreened_plasma_energy_over_polarisations_eV": 3.82, "polarisation_of_plasmon_and_onset": "across c", "lowest_plasmon_eV": 10.14, "interband_onset_eV": null, "reflectance_percent": {"450 nm": 54, "550 nm": 48, "633 nm": 51, "650 nm": 50}, "permittivity_at_633_nm": {"ε1": -1.2, "ε2": 15}, "dip_in_reflectance": {"wavelength_nm": 740, "reflectance_percent": 46}, "interband_ε2": {"0.5 eV": 54, "0.75 eV": 31, "1 eV": 25, "1.25 eV": 14, "1.5 eV": 10, "2 eV": 14, "3 eV": 13, "5 eV": 3.2}, "plasmonic_quality_−ε1/ε2_at_633_nm": 0.08, "colour_CIELAB": {"L*": 76, "a*": 2, "b*": -5, "C*": 5}, "sunlight_absorbed_by_an_opaque_piece_percent": 40, "daylight_through_a_10_nm_film_percent": 30, "width_of_hyperbolic_range_eV": 0.0, "absorption_of_a_small_sphere_in_water_um2_per_um3": {"400 to 700 nm": 17, "700 to 1350 nm": 8.7}, "mean_interband_ε2_from_800_to_2500_nm": 24}, "ground_state": {"method": "r²SCAN", "program": "dft", "energy_above_hull_meV_per_atom": 44, "magnetic_order": "none"}, "notes_on_the_results": {"notes": ["The free electrons' plasma energy is 4.50 eV (4.8 across c and 3.8 along c). The plasmon is given for light polarised across c, where the crystal conducts best. That polarisation's ε₁ first rises through zero at 2.21 eV, but with an ε₂ of 15 that is too damped to count as a plasmon. The lowest zero that is sharp, or has little loss, is the plasmon at 10.14 eV.", "Up to 8 eV, the mean ε₂ of the transitions between bands has a local peak of 16 at 2.4 eV. For light polarised across c, the ε₂ of the transitions between bands is already over 1 at 0.3 eV, the lowest energy that is looked at, so no onset is given. A clear window, in which it stays under 1 just above the plasmon, is looked for only where the plasmon lies under 5 eV.", "At 633 nm, by axis, ε is −2.5 + 15i across c and 1.4 + 15i along c. Depending on the polarisation, it reflects 53% across c and 47% along c, a contrast of 5 points by the unrounded values.", "Between 0.5 and 5 eV, a small sphere of it in water absorbs with its most prominent peak at 1.60 eV, where its cross-section for each volume is 15 μm² per μm³ and ε is −4.3 + 11i for the polarisation that absorbs most. By 5 eV that cross-section has risen further, to 159. The sphere's plasmon needs ε₁ near −3.5 and a small ε₂.", "From 1.53 eV to 2.21 eV, ε₁ is negative for one polarisation and positive for another, and that is the widest of several such stretches. But to count as hyperbolic it has to be larger in size than ε₂ in both, and no such range is 0.05 eV wide. Within that stretch it comes nearest at 1.63 eV, where ε is −3.2 + 11i across c and 2.9 + 11i along c.", "The remaining notes are on the crystal's structure and ground state.", "The crystal lies 44 meV per atom above another structure of this formula, one from the Materials Project in space group I4/mmm."]}, "run_times": {"this_property": ["r²SCAN single point with independent-particle optics (10 atoms, 196 k-points, 98-point k-mesh for the optics, 149 bands, k·p interpolation between the k-points): 89 s on 4 vCPUs (Intel Xeon)."]}}